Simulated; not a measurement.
{"conductor": "IrSi (MnP type)", "space_group": "Pnma (62)", "shape": "a free-standing (001) film with both faces ending in Si that, as cut, lies 0.89 Å above the next layer, of Ir", "atoms_in_the_bare_cut's_repeat": "Ir8Si8", "nominal_thickness_nm_at_r²SCAN's_lattice": 1.26, "series": ["The (001) films of IrSi (MnP type) with both faces ending in Si that, as cut, lies 0.89 Å above the next layer, of Ir", "Conductors' bare films of about 1.15 nm in thickness"], "about": "The ballistic conductance counts the channels that are open along the current, with the atoms at rest. It's the most that this perfect periodic structure could pass, with ideal contacts, and isn't a resistivity: a real line conducts far less once it's longer than a mean free path, and roughness can scatter its surface's states most.", "method": "Plane-wave PAW DFT in VASP, in r²SCAN, PBEsol, RPBE and PBEsol+SOC, at 450 eV, with the datasets Si and Ir, about 15 Å of vacuum and no dipole correction. The structure is r²SCAN's, and in PBEsol and RPBE it's scaled evenly to that method's own bulk volume, without being relaxed again. PBEsol+SOC adds spin–orbit coupling to PBEsol's converged potential, without further self-consistency. The self-consistent run, which gives the work function, has a Gaussian smearing of 0.06 eV, and k-points that span 60 Å or more. In its fixed potential we took the bands and their slopes at 126 k-points in r²SCAN. Our own script then continued each level linearly across its cell of that mesh, found the chemical potential at 300 K, and averaged the number of open channels over the electrons' energies. The bulk's values are calculated likewise, along the same direction. The nominal thickness is that of a layer that holds the conductor's atoms at the bulk's mean volume for an atom. The excess energy is at 0 K, over as much of the bulk crystal as its atoms make. 1 fΩ m² is 10⁻¹⁵ Ω m², and one quantum is 77.5 µS.", "structure_found_by": "It's a flat cut through the crystal. It keeps r²SCAN's bulk lattice along its plane, in the shortest repeat. PBEsol relaxed all its atoms, both as cut and from a shaken start with no symmetry. The shaken one ended no lower, to within 6 meV, so r²SCAN then relaxed the other. Longer repeats and other packings weren't searched, so it needn't be the lowest form, and a real film might reconstruct or break up. r²SCAN's relaxation has 0.1 eV of smearing, and k-points that span 40 Å or more. With those it also tried a start with parallel moments and one with mixed signs. No moment of 0.1 μB stayed that lowers the cell by 3 meV, so the final runs start with no spin.", "tests": "Our sums gave free electrons' exact conductance within 1% in one, two and three dimensions, but they can miscount at a node or a small gap, usually upwards, unless the mesh there is very fine. Several metals' bulk conductances are within about 1% of those that a second code, our DFT code, gave by another method, and CoSi's and CuAl2's within 3%. A finer mesh moved most tested bulks' by at most about 1%. In seven films, of Cu, Ru, Mo, NiAl, MoP, CoSi and NbAs, a cutoff of 600 eV, 5 Å more vacuum, denser k-points or a finer mesh for the bands moved r²SCAN's conductance by at most 1.1%, its excess energy by 0.4% and its work function by 0.03 eV (0.7%). ", "lab_check": "The conductance hasn't been checked against measurements. The work functions missed our check, on 24 clean faces of ten elements, in films of 1.5 nm or more, against Derry, Kern and Worth's recommended values (as arXiv:1902.07811 quotes them). On average r²SCAN's were 0.28 eV (5.9%) off, PBEsol's 0.20 eV (4.2%) and RPBE's 0.41 eV (8.7%), mostly too low, where our mark was 5%. Their changes between faces were 38 to 43% off, against a mark of 35%, though about 89% had the right sign.", "results": {"r²SCAN": {"ballistic_conductance_along": {"[010]": {"in_quanta_of_2e2_over_h_per_nm_of_width": 10.8, "per_area_of_the_cross_section_per_fOhm_m2": 0.667, "the_bulk's_per_fOhm_m2": 0.681, "over_the_bulk's": 0.98, "quanta_with_the_chemical_potential_shifted_by_eV": {"-0.2": 10.1, "-0.1": 9.72, "+0.1": 11.8, "+0.2": 11.7}, "conductivity_over_the_bulk's_if_all_states_had_one_lifetime": 0.803}, "[100]": {"in_quanta_of_2e2_over_h_per_nm_of_width": 2.82, "per_area_of_the_cross_section_per_fOhm_m2": 0.174, "the_bulk's_per_fOhm_m2": 0.188, "over_the_bulk's": 0.923, "quanta_with_the_chemical_potential_shifted_by_eV": {"-0.2": 3.86, "-0.1": 3.26, "+0.1": 3.27, "+0.2": 3.54}, "conductivity_over_the_bulk's_if_all_states_had_one_lifetime": 0.666}}, "density_of_states_at_the_chemical_potential_per_eV_and_atom_of_the_conductor": 0.412, "the_bulk's_density_of_states": 0.323, "work_function_eV": 4.89, "excess_energy_eV_per_atom": 0.337, "excess_energy_per_nominal_surface_J_m2": 2.39}, "PBEsol": {"lengths_scaled_by": 0.9965, "ballistic_conductance_along": {"[010]": {"in_quanta_of_2e2_over_h_per_nm_of_width": 11.3, "per_area_of_the_cross_section_per_fOhm_m2": 0.7, "the_bulk's_per_fOhm_m2": 0.693, "over_the_bulk's": 1.01, "quanta_with_the_chemical_potential_shifted_by_eV": {"-0.2": 10.2, "-0.1": 10.3, "+0.1": 12.1, "+0.2": 11.7}, "conductivity_over_the_bulk's_if_all_states_had_one_lifetime": 0.822}, "[100]": {"in_quanta_of_2e2_over_h_per_nm_of_width": 3.0, "per_area_of_the_cross_section_per_fOhm_m2": 0.186, "the_bulk's_per_fOhm_m2": 0.2, "over_the_bulk's": 0.929, "quanta_with_the_chemical_potential_shifted_by_eV": {"-0.2": 3.96, "-0.1": 3.54, "+0.1": 3.3, "+0.2": 3.38}, "conductivity_over_the_bulk's_if_all_states_had_one_lifetime": 0.662}}, "density_of_states_at_the_chemical_potential_per_eV_and_atom_of_the_conductor": 0.452, "the_bulk's_density_of_states": 0.352, "work_function_eV": 4.86, "excess_energy_eV_per_atom": 0.348, "excess_energy_per_nominal_surface_J_m2": 2.48}, "RPBE": {"lengths_scaled_by": 1.0094, "ballistic_conductance_along": {"[010]": {"in_quanta_of_2e2_over_h_per_nm_of_width": 10.9, "per_area_of_the_cross_section_per_fOhm_m2": 0.666, "the_bulk's_per_fOhm_m2": 0.676, "over_the_bulk's": 0.986, "quanta_with_the_chemical_potential_shifted_by_eV": {"-0.2": 9.92, "-0.1": 9.53, "+0.1": 11.9, "+0.2": 11.5}, "conductivity_over_the_bulk's_if_all_states_had_one_lifetime": 0.809}, "[100]": {"in_quanta_of_2e2_over_h_per_nm_of_width": 3.08, "per_area_of_the_cross_section_per_fOhm_m2": 0.188, "the_bulk's_per_fOhm_m2": 0.197, "over_the_bulk's": 0.953, "quanta_with_the_chemical_potential_shifted_by_eV": {"-0.2": 3.87, "-0.1": 3.42, "+0.1": 3.46, "+0.2": 3.42}, "conductivity_over_the_bulk's_if_all_states_had_one_lifetime": 0.696}}, "density_of_states_at_the_chemical_potential_per_eV_and_atom_of_the_conductor": 0.467, "the_bulk's_density_of_states": 0.371, "work_function_eV": 4.71, "excess_energy_eV_per_atom": 0.285, "excess_energy_per_nominal_surface_J_m2": 1.98}, "PBEsol+SOC": {"lengths_scaled_by": 0.9965, "ballistic_conductance_along": {"[010]": {"in_quanta_of_2e2_over_h_per_nm_of_width": 10.8, "per_area_of_the_cross_section_per_fOhm_m2": 0.667, "the_bulk's_per_fOhm_m2": 0.68, "over_the_bulk's": 0.981, "quanta_with_the_chemical_potential_shifted_by_eV": {"-0.2": 9.12, "-0.1": 9.81, "+0.1": 11.7, "+0.2": 11.5}, "conductivity_over_the_bulk's_if_all_states_had_one_lifetime": 0.77}, "[100]": {"in_quanta_of_2e2_over_h_per_nm_of_width": 3.23, "per_area_of_the_cross_section_per_fOhm_m2": 0.2, "the_bulk's_per_fOhm_m2": 0.193, "over_the_bulk's": 1.04, "quanta_with_the_chemical_potential_shifted_by_eV": {"-0.2": 3.78, "-0.1": 3.48, "+0.1": 3.45, "+0.2": 3.23}, "conductivity_over_the_bulk's_if_all_states_had_one_lifetime": 0.733}}, "density_of_states_at_the_chemical_potential_per_eV_and_atom_of_the_conductor": 0.478, "the_bulk's_density_of_states": 0.356}}, "agreement_on_the_conductance_per_area": {"[010]": {"range_across_methods_as_percent_of_their_mean": 5, "it_is": "within 3% of the bulk's in at least one method"}, "[100]": {"range_across_methods_as_percent_of_their_mean": 14, "it_is": "above the bulk's in some methods, and below it in others"}}, "inside_the_film": {"about": "In r²SCAN. The shares of the conductance along [010] weigh each state by its projections on the atoms' spheres, which favour d orbitals.", "layers": 16, "spacings_of_the_top_layers_in_the_bulk_and_here_A": [[0.894, 0.79], [0.559, 0.445], [0.894, 0.941]], "percent_of_the_conductance_by_layer_from_the_top": [["Si", 2.8], ["Ir", 9.1], ["Ir", 16.6], ["Si", 1.4], ["Si", 1.1], ["Ir", 9.2], ["Ir", 8.8], ["Si", 0.9], ["Si", 0.9], ["Ir", 8.8], ["Ir", 9.2], ["Si", 1.1], ["Si", 1.4], ["Ir", 16.6], ["Ir", 9.1], ["Si", 2.8]]}, "structure_in_r²SCAN": {"repeat_A": [[3.2566, 0.0, 0.0], [0.0, 5.5489, 0.0]], "currents'_directions": {"[010]": [1.0, 0.0, 0.0], "[100]": [0.0, -1.0, 0.0]}, "atoms_A": [["Si", 4.071, -1.194, 7.719], ["Ir", 2.442, -2.776, 8.509], ["Ir", 2.442, 0.043, 8.953], ["Si", 4.071, -3.812, 9.894], ["Si", 2.442, -1.733, 10.654], ["Ir", 4.071, -0.013, 11.563], ["Ir", 4.071, -2.775, 12.102], ["Si", 2.442, -4.526, 12.992], ["Si", 4.071, -1.023, 13.808], ["Ir", 2.442, -2.774, 14.698], ["Ir", 2.442, 0.013, 15.237], ["Si", 4.071, -3.816, 16.146], ["Si", 2.442, -1.737, 16.906], ["Ir", 4.071, -0.043, 17.847], ["Ir", 4.071, -2.773, 18.291], ["Si", 2.442, -4.354, 19.081]]}, "run_times": ["r²SCAN relaxation of a bulk crystal, in VASP, 2 runs (8 atoms): 68 to 396 s each on 16 vCPUs (AMD EPYC).", "r²SCAN bands of a bulk crystal, in VASP (8 atoms): 623 s on 32 vCPUs (AMD EPYC).", "PBEsol relaxation of a bulk crystal, in VASP, 2 runs (8 atoms): 51 to 245 s each on 16 vCPUs (AMD EPYC).", "PBEsol bands of a bulk crystal, in VASP (8 atoms): 391 s on 32 vCPUs (AMD EPYC).", "RPBE relaxation of a bulk crystal, in VASP, 2 runs (8 atoms): 37 to 242 s each on 16 vCPUs (AMD EPYC).", "RPBE bands of a bulk crystal, in VASP (8 atoms): 320 s on 32 vCPUs (AMD EPYC).", "PBEsol bands with spin–orbit coupling of a bulk crystal, in VASP (8 atoms): 1,345 s on 32 vCPUs (Intel Xeon).", "PBEsol relaxation of a film, in VASP, 2 runs (16 atoms): 664 to 1,032 s each on 16 vCPUs (AMD EPYC, Intel Xeon).", "r²SCAN relaxation of a film, in VASP (16 atoms): 1,485 s on 16 vCPUs (Intel Xeon).", "r²SCAN single point of a film, in VASP, 2 runs (16 atoms): 807 to 2,137 s each on 16 vCPUs (AMD EPYC, Intel Xeon).", "r²SCAN bands of a film, in VASP (16 atoms): 1,626 s on 16 vCPUs (Intel Xeon).", "r²SCAN single point of a bulk crystal, in VASP (8 atoms): 262 s on 16 vCPUs (AMD EPYC).", "PBEsol bands of a film, in VASP (16 atoms): 840 s on 16 vCPUs (Intel Xeon).", "PBEsol single point of a bulk crystal, in VASP (8 atoms): 158 s on 16 vCPUs (AMD EPYC).", "RPBE bands of a film, in VASP (16 atoms): 862 s on 16 vCPUs (AMD EPYC).", "RPBE single point of a bulk crystal, in VASP (8 atoms): 130 s on 16 vCPUs (AMD EPYC).", "PBEsol bands with spin–orbit coupling of a film, in VASP (16 atoms): 3,921 s on 16 vCPUs (Intel Xeon)."]}